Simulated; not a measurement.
{"guest": "Br", "face": "Al₃Ti(110)", "about": "Br in place of Al, from the face inwards. That bears on whether it gathers at the face of a growing film of Al3Ti, or is buried in it. The face was cut from the crystal with a = 3.83, c = 8.61 Å, with Al outermost.", "method": "Plane-wave PAW DFT in VASP 6.6.1, with its usual datasets at 450 eV. rev-vdW-DF2 made the structures, from the proposals of the learned potential PET-MAD. RPBE, BEEF-vdW and r²SCAN+rVV10 are single points on those, with all lengths scaled to each one's own lattice. The face is an ideal one, in a small cell with no other defect, and energies are electronic unless they say otherwise. The slab is Al42Ti12, 10.8 Å thick with its lowest 18 atoms held, in a cell of 0.70 nm² by 24.3 Å. Its k-mesh is 3×3 for structures and 4×4 shifted for energies, which are extrapolated from a Gaussian smearing of 0.2 eV, and have a dipole correction. The slab's runs have no spin, and each state was tested for a magnet from one start in rev-vdW-DF2. Against rev-vdW-DF2's, lengths are +1.0% in RPBE, +0.1% in BEEF-vdW, -0.4% in r²SCAN+rVV10. The guest is counted from HBr less ½ H2, in the gas, and the atom that it replaces from solid Al, which needn't be in equilibrium with this compound.", "search": "One Al atom was replaced in each of 4 of its planes, which belong to 2 unlike sublattices. Energies are compared within each. At each site, PET-MAD relaxed 32 starts up to 1.5 Å off the site, and DFT the lowest one or two that stayed within 2.4 Å of it and left the other atoms on theirs. Any structure in which whole planes of the film had slid was set aside, even if lower, since these values are for the unfaulted film. The guest may be lower between the atoms, on top of the face, or where a neighbour has filled the site, none of which is sought here, and nor is any barrier.", "known_errors": ["Our check against measurements, mostly quoted ones, had only lone atoms in pure metals, with no halogen and only two on a lattice site. It added the interstitials' zero-point energies. For the deepest H's energy against the enthalpy of solution in the bulk, in 14 cases (H), rev-vdW-DF2 was off by a mean 0.11 eV (24% of their mean size), and by 21% in the changes between them, which met our mark. The first figure is 42% in RPBE, 52% in BEEF-vdW and 23% in r²SCAN+rVV10. For the face's state against the deepest, beside the enthalpy of segregation, in 15 cases (C, S, Si and H), rev-vdW-DF2 was off by a mean 0.29 eV (23% of their mean size), and by 56% in the changes between them, which missed our mark. The first figure is 25% in RPBE, 25% in BEEF-vdW and 30% in r²SCAN+rVV10. Those on a lattice site were off by 0.70 eV (50%) and 0.75 eV (79%), against measurements that we had marked beforehand as weak.", "In random samples, the differences between a case's states and tops moved by a mean 0.01 eV (1% of their mean size) and at most 0.10 eV, in 174 cases, with two more k-points each way in rev-vdW-DF2. Lone atoms' formation energies then moved by a mean 0.01 eV (1% of their mean size) and at most 0.14 eV, in 171 cases. The Bader charges' grid wasn't tested.", "Our DFT code, a second code with its own datasets, differed on the energies between states and tops by a mean 0.02 eV (1% of their mean size) and at most 0.14 eV, in 122 cases, and in r²SCAN+rVV10 by a mean 0.02 eV (1% of their mean size) and at most 0.15 eV, in 122 cases. It didn't repeat the formation energies.", "On lattice sites, a larger slab moved those differences in rev-vdW-DF2 by a mean 0.11 eV (13% of their mean size) and at most 0.53 eV, in 18 cases, and the formation energies by a mean 0.09 eV (5% of their mean size) and at most 0.59 eV, in 20 cases.", "Between the atoms, a larger slab moved those differences in rev-vdW-DF2 by a mean 0.08 eV (4% of their mean size) and at most 0.37 eV, in 9 cases, and the formation energies by a mean 0.05 eV (4% of their mean size) and at most 0.20 eV, in 9 cases.", "With three times the starts, on the same potential, 1 of 119 states and 1 of 15 tops were new or over 0.05 eV lower."], "sites": [{"site_under_the_outermost_atoms_Å": 0.0, "sublattice": "A", "the_guest_lies": "beside or over the vacancy, rather than in it", "formation_energy_eV": {"rev-vdW-DF2": -0.64, "RPBE": -0.23, "BEEF-vdW": -0.52, "r²SCAN+rVV10": -0.55, "range": "0.41 eV, 85% of their mean size", "signs": "agree"}, "energy_over_that_at_5.4_Å_eV": {"rev-vdW-DF2": -2.44, "RPBE": -2.83, "BEEF-vdW": -2.83, "r²SCAN+rVV10": -2.82, "range": "0.39 eV, 14% of their mean size", "signs": "agree"}, "in_rev-vdW-DF2": {"move_off_the_site_Å": 1.99, "height_over_the_clean_face's_outermost_atoms_Å": 1.31, "nearest_neighbours_Å": {"Al": [2.38], "Ti": [2.8]}, "bader_charge_e": -0.77, "largest_move_of_a_film_atom_Å": 0.22, "it_and_its_neighbours_Å": "Br 0.00 0.00 1.31; Al -1.99 0.12 0.00; Ti 0.40 -1.21 -1.18"}}, {"site_under_the_outermost_atoms_Å": 1.1, "sublattice": "B", "the_guest_lies": "beside or over the vacancy, rather than in it", "formation_energy_eV": {"rev-vdW-DF2": 0.44, "RPBE": 1.02, "BEEF-vdW": 0.73, "r²SCAN+rVV10": 0.7, "range": "0.58 eV, 80% of their mean size", "signs": "agree"}, "energy_over_that_at_4.0_Å_eV": {"rev-vdW-DF2": -1.17, "RPBE": -1.37, "BEEF-vdW": -1.41, "r²SCAN+rVV10": -1.32, "range": "0.24 eV, 18% of their mean size", "signs": "agree"}, "in_rev-vdW-DF2": {"move_off_the_site_Å": 1.43, "height_over_the_clean_face's_outermost_atoms_Å": 0.32, "nearest_neighbours_Å": {"Al": [2.82, 2.82, 2.83, 2.83], "Ti": [2.97, 2.97]}, "bader_charge_e": -0.86, "largest_move_of_a_film_atom_Å": 0.29, "it_and_its_neighbours_Å": "Br 0.00 0.00 0.32; Al -2.38 1.50 0.02; Al -0.10 -2.81 0.02; Al 0.10 2.81 0.02; Al 2.38 -1.50 0.02; Ti -2.28 -1.21 -1.16; Ti 2.28 1.21 -1.16"}}, {"site_under_the_outermost_atoms_Å": 4.0, "sublattice": "B", "the_guest_lies": "in the site", "formation_energy_eV": {"rev-vdW-DF2": 1.61, "RPBE": 2.4, "BEEF-vdW": 2.14, "r²SCAN+rVV10": 2.02, "range": "0.79 eV, 39% of their mean size", "signs": "agree"}, "in_rev-vdW-DF2": {"move_off_the_site_Å": 0.02, "height_over_the_clean_face's_outermost_atoms_Å": -3.95, "nearest_neighbours_Å": {"Ti": [2.58, 2.6, 2.6, 2.6], "Al": [2.99, 2.99, 2.99, 2.99, 3.02, 3.02, 3.02, 3.02]}, "bader_charge_e": -0.99, "largest_move_of_a_film_atom_Å": 0.15, "it_and_its_neighbours_Å": "Br 0.00 0.00 -3.95; Ti 0.00 0.00 -1.37; Ti 0.00 0.00 -6.54; Ti 2.30 1.22 -4.01; Ti -2.30 -1.22 -4.01; Al 0.14 2.67 -2.61; Al -0.14 -2.67 -2.61; Al 2.29 -1.39 -2.61; Al -2.29 1.39 -2.61; Al -2.28 1.36 -5.38; Al 0.16 2.65 -5.38; Al -0.16 -2.65 -5.38; Al 2.29 -1.36 -5.38"}}, {"site_under_the_outermost_atoms_Å": 5.4, "sublattice": "A", "the_guest_lies": "in the site", "formation_energy_eV": {"rev-vdW-DF2": 1.8, "RPBE": 2.61, "BEEF-vdW": 2.31, "r²SCAN+rVV10": 2.27, "range": "0.81 eV, 36% of their mean size", "signs": "agree"}, "in_rev-vdW-DF2": {"move_off_the_site_Å": 0.07, "height_over_the_clean_face's_outermost_atoms_Å": -5.28, "nearest_neighbours_Å": {"Ti": [2.79, 2.79, 2.82, 2.82], "Al": [2.8, 2.83, 2.84, 2.85, 3.05, 3.05, 3.07, 3.07]}, "bader_charge_e": -0.98, "largest_move_of_a_film_atom_Å": 0.22, "it_and_its_neighbours_Å": "Br 0.00 0.00 -5.28; Ti -0.18 -2.48 -4.02; Ti 0.18 2.48 -4.02; Al 0.00 0.00 -8.08; Ti -2.15 1.25 -6.60; Ti 2.16 -1.25 -6.60; Al -2.50 -1.33 -5.34; Al 2.51 1.33 -5.34; Al 0.00 0.00 -2.43; Al -2.32 1.37 -3.87; Al 2.33 -1.37 -3.87; Al -0.17 -2.68 -6.76; Al 0.17 2.68 -6.76"}}], "run_times": ["a search with the learned potential PET-MAD, 5 runs (54 atoms): 29 to 131 s each on 16 vCPUs (AMD EPYC).", "rev-vdW-DF2 single point on a slab in our DFT code, 5 runs (54 atoms): 19 to 24 s each on 16 vCPUs (AMD EPYC, Intel Xeon).", "r²SCAN+rVV10 single point on a slab in our DFT code, 5 runs (54 atoms): 46 to 171 s each on 16 vCPUs (AMD EPYC, Intel Xeon)."]}